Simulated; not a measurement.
{"formula": "Cs3Rb2OsO6", "space_group": "C2/m", "property": "Mössbauer parameters", "of": {"nucleus": "189Os"}, "method": {"name": "r²SCAN", "program": "dft", "known_error": "These runs use the DFT code's usual PAW data, as the ground state did."}, "notes": ["The parameters are for atoms at rest. Velocities are for the γ ray of 36.2 keV. The coupling is eQVzz, for the ground level's tabulated quadrupole moment Q of +860 mb (Stone, IAEA, INDC(NDS)-0833, 2021).", "The hyperfine field rests on the calculated magnetic order, leaves out its orbital and dipolar parts, which can be as large, and isn't given as a value. It has hardly been tested at this nucleus, and may be several times off.", "The isomer shift is against a source of ¹⁸⁹Ir, from the density at the nucleus by a straight line that is fitted to the measured shifts of 5 sites. So few sites, none of them in an alloy, make the known error itself unsure, and three of them are complex ions, which we calculated in salts of our own choice. We haven't compared this nucleus's calculated couplings with measured ones.", "Spin–orbit coupling is left out, which can move the gradients at and beside Os. In our tests it moved some heavy elements' by next to nothing, and Bi's in Bi₂Se₃ by over half.", "The gradients are those of the magnetic state, whose order, uneven filling of the orbitals or slight distortion can give a site a gradient or an asymmetry that the structure's symmetry forbids.", "The gradient at Os depends on how its open d shell is filled, which spin–orbit coupling, left out here, can change. In our tests on four salts of Fe with nearly degenerate d orbitals, the splittings were mostly 1.6 to 3 times too large.", "The remaining notes are on the crystal's structure and ground state.", "The magnetic orders were compared without spin–orbit coupling, which is strong on Os, and can change which is lowest.", "r²SCAN can choose the wrong magnetic order, or give one to a crystal that really has none."], "caution": "The crystal's structure or ground state is in some doubt; see the notes after the results.", "structure": {"cell": {"a": 6.722, "b": 11.611, "c": 6.688, "beta": 109.36}, "sites": [["Cs", "2a", 0, 0, 0], ["Cs", "4g", 0, 0.3322, 0], ["Rb", "4h", 0, 0.1666, 0.5], ["Os", "2d", 0, 0.5, 0.5], ["O", "4i", 0.3273, 0, 0.6816], ["O", "8j", 0.1744, 0.3845, 0.6713]], "relaxed_in": "r²SCAN", "starting_structure": "a calculated one from the Alexandria database"}, "values": {"sites": {"Os": {"isomer_shift_mm_per_s": -1.63, "quadrupole_coupling_mm_per_s": 12.25, "Vzz_1e21_V_per_m2": 17.2, "asymmetry": 0.27, "Vzz_axis": "towards a neighbouring O", "contact_hyperfine_field_T": null}}}, "ground_state": {"method": "r²SCAN", "program": "dft", "energy_above_hull_meV_per_atom": 6, "magnetic_order": "ferromagnetic", "kind_of_order_is_decided_in_this_method": false}, "notes_on_the_results": {"notes": ["At Os the calculation gives a contact hyperfine field of −33.8 T, counted as positive along the crystal's net spin moment.", "By Löwdin's projections in the DFT code, Os's d orbitals hold 5.49 electrons, and dxy + dx²−y² − (dxz + dyz)/2 − dz² is +0.38, with z along the axis of Vzz. These counts move charge from anions to cations, so they compare only between sites with like neighbours, and to about 0.03 electron. A positive imbalance makes Vzz more positive, but uneven p orbitals, which aren't counted, often outweigh it.", "The remaining notes are on the crystal's structure and ground state.", "The magnetic order is undecided, since an order that lay near or below parallel spins in rougher runs has no final run on this structure.", "A distortion to a lower symmetry strains the crystal by up to 0.4% and shifts atoms by up to 0.02 Å, which is averaged out in the structure that is given.", "Without a U, the gap in r²SCAN of a compound with moments on an open d shell can be several times too narrow."]}, "run_times": {"this_property": ["r²SCAN single point with electric field gradients (24 atoms, 224 k-points, spin-polarised): 3.2 min on 16 vCPUs (Intel Xeon).", "r²SCAN single point (24 atoms, 224 k-points, spin-polarised): 3.8 min on 16 vCPUs (Intel Xeon).", "Together these used 1.9 vCPU-hours."]}}